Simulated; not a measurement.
{"formula": "Fr2TlF5", "space_group": "P4/mmm", "property": "refractive index and optical absorption", "method": {"name": "r²SCAN by independent particles, moved to HSE06's gap, without excitons, local fields, phonons or spin–orbit coupling", "program": "dft", "known_error": "In our tests on 54 crystals with direct gaps over 1.2 eV, it missed the refractive index measured below the gap by 3% on average, while Abbe numbers were about a quarter too high, and absorption near the edge was often only half the measured."}, "notes": ["If p, d or f levels of Tl form a band edge, spin–orbit coupling mixes them, which can brighten a weak or forbidden transition, though not one that parity forbids.", "The onsets rest on HSE06's gap, which is too narrow in such halides, and leave out excitons, which lower a real edge and so take back part of that error. In our tests on five, that gap lay from 1.5 eV under the measured edge of absorption to 0.3 above it.", "The remaining notes are on the crystal's structure and ground state.", "Nearly all the compounds of Fr from which the hull is built are copies of like elements' compounds, so a missing competing phase is likelier than usual.", "The gap of a halide in r²SCAN is typically 25 to 35% too narrow, by our tests."], "values": {"refractive_index_at_long_wavelengths": 1.52, "electronic_permittivity": 2.32, "refractive_index_at_589_nm": 1.54, "refractive_index_at_589_nm_by_polarisation": {"across c": 1.54, "along c": 1.53}, "birefringence_at_long_wavelengths": 0.013, "birefringence_at_589_nm": 0.014, "abbe_number": 53, "onset_of_direct_absorption_at_1_per_μm_eV": 5.76, "onset_above_band_gap_eV": 0.77, "onset_of_direct_absorption_at_10_per_μm_eV": 6.11, "direct_absorption_at_589_nm_per_μm": 0, "efficiency_of_an_ideal_solar_cell_0.5_μm_thick_by_direct_absorption_percent": 0.0}, "structure": {"cell": {"a": 6.774, "c": 4.464}, "sites": [["Fr", "2e", 0, 0.5, 0.5], ["Tl", "1a", 0, 0, 0], ["F", "1b", 0, 0, 0.5], ["F", "4j", 0.223, 0.223, 0]], "relaxed_in": "r²SCAN", "starting_structure": "a guess, made by putting other elements into another crystal's structure, with its cell estimated from like compounds, by learned potentials and a fit to DFT's volumes"}, "ground_state": {"method": "r²SCAN", "program": "dft", "energy_above_hull_meV_per_atom": 0, "magnetic_order": "none"}, "notes_on_the_results": {"notes": ["Every transition is moved up by 1.16 eV, which makes the least direct gap 4.99 eV, as in HSE06. That is also its band gap.", "The transition across r²SCAN's least direct gap, at Γ, is forbidden or nearly so: its Kane energy 2|p|²/m is under 0.01 eV. The first transition at that point whose mean Kane energy is 1 eV or more lies 0.77 eV higher.", "Direct absorption that is under 1 per μm, but can still matter in a thick piece, begins at the least direct gap of 4.99 eV.", "Up to 12 eV, the mean ε₂, smoothed by 0.1 eV, has peaks of 1.5 at 7.0 eV, 0.77 at 8.7 eV and 1.7 at 11.2 eV."]}, "run_times": {"this_property": ["HSE06 single point with band energies (8 atoms, 45 k-points, bands at 5 k-points): 14 s on 16 vCPUs (Intel Xeon).", "r²SCAN single point with independent-particle optics, 2 runs (8 atoms, 72 k-points): 17 s (1 k-point for the optics, 20 empty bands) and 2.9 min (38 empty bands, k·p interpolation between the k-points) on 4 vCPUs (Intel Xeon).", "Together these used 16 vCPU-minutes."]}}